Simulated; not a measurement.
{"series": "SiClCH2CHCH2* → CH2CHCH2* + SiCl*, on the clean faces of conductors", "what_changes": "the face", "about": "These values are gathered from the members' own records, and the series may have further members that aren't given here. A pair of members is compared in the methods that have both. The methods disagree on it if two put it in opposite orders, each by more than any stated margin, and it's otherwise too close to tell if one is within that margin. Signs are counted likewise. A percentage is null where the mean size is within the margin. Agreement between methods doesn't show that they're right.", "quantities": [{"quantity": "the reaction's energy, in eV", "methods_and_checks": ["Plane-wave PAW DFT. rev-vdW-DF2 made the structures and vibrations, from starts that learned potentials proposed, and r²SCAN+rVV10, optB88-vdW and RPBE are single points on those structures. optB88-vdW is close kin to rev-vdW-DF2, so their agreement shows little, and RPBE has no dispersion, so it binds large fragments too weakly. A star marks what is adsorbed. Each fragment is alone in its cell on a clean face, where a film that grows is crowded and rough. Energies are electronic, with no zero-point energy unless they say so. Against 9 binding energies of H, O and small molecules on Ru, Rh and Ir, derived from measurements, the mean absolute error was 0.33 eV (29% of the mean size) in rev-vdW-DF2, 0.49 (43%) in r²SCAN+rVV10, 0.33 (29%) in optB88-vdW and 0.29 (25%) in RPBE. In rev-vdW-DF2, all of them were too strong. RPBE's error is mostly that of NH₃ and two alkanes, which it binds too weakly or not at all. In rev-vdW-DF2, 7 differences between them of over 0.2 eV (0.61 on average) were 25% off, and 100% had the right sign. So rev-vdW-DF2 missed our pass mark (0.2 eV and 25%, with differences under 50% off and 85% right in sign). Trends between faces are barely tested. No measured case had a halogen, a precursor or a large ligand, or was on Mo or a compound."], "members": [{"member": "CoSi(100)", "rev-vdW-DF2": 0.29, "r²SCAN+rVV10": 0.37, "optB88-vdW": 0.26, "RPBE": 0.26}, {"member": "CoSi₂(110)", "note": "SiClCH2CHCH2* moves an atom of the slab by 0.83 Å, so it doesn't simply lie on the face as that was cut.", "rev-vdW-DF2": 0.05, "r²SCAN+rVV10": -0.22, "optB88-vdW": 0.29, "RPBE": -0.09}, {"member": "CoSi₂(111)", "rev-vdW-DF2": 0.07, "r²SCAN+rVV10": -0.2, "optB88-vdW": 0.23, "RPBE": -0.16}, {"member": "IrSi(011)", "rev-vdW-DF2": 0.22, "r²SCAN+rVV10": 0.3, "optB88-vdW": 0.19, "RPBE": -0.11}, {"member": "MnP-type RhSi(011)", "rev-vdW-DF2": 0.26, "r²SCAN+rVV10": 0.32, "optB88-vdW": 0.2, "RPBE": -0.22}, {"member": "NiSi(010)", "rev-vdW-DF2": -0.03, "r²SCAN+rVV10": -0.1, "optB88-vdW": 0.03, "RPBE": -0.11}, {"member": "NiSi(111)", "note": "SiClCH2CHCH2* moves an atom of the slab by 1.18 Å, so it doesn't simply lie on the face as that was cut.", "rev-vdW-DF2": -0.71, "r²SCAN+rVV10": -0.89, "optB88-vdW": -0.66, "RPBE": -0.72}, {"member": "NiSi₂(111)", "rev-vdW-DF2": 0.46, "r²SCAN+rVV10": 0.57, "optB88-vdW": 0.43, "RPBE": 0.37}, {"member": "PtSi(011)", "rev-vdW-DF2": 0.27, "r²SCAN+rVV10": 0.3, "optB88-vdW": 0.34, "RPBE": 0.27}, {"member": "δ-Ni₂Si(100)", "rev-vdW-DF2": 0.14, "r²SCAN+rVV10": 0.29, "optB88-vdW": 0.12, "RPBE": -0.17}], "agreement": {"margin": 0.05, "all methods but RPBE": {"on_each_member's_sign": {"agree": 7, "disagree": 2, "too_close_to_tell": 1}, "on_each_pair's_order": {"agree": 25, "disagree": 7, "too_close_to_tell": 13}}, "all methods": {"on_each_member's_sign": {"agree": 4, "disagree": 5, "too_close_to_tell": 1}, "on_each_pair's_order": {"agree": 22, "disagree": 10, "too_close_to_tell": 13}}, "r²SCAN+rVV10 against rev-vdW-DF2": {"on_each_member's_sign": {"agree": 7, "disagree": 1, "too_close_to_tell": 2}, "on_each_pair's_order": {"agree": 34, "disagree": 2, "too_close_to_tell": 9}, "mean_difference": -0.028, "mean_absolute_difference_as_percent_of_the_mean_size": 52.0, "mean_absolute_difference_in_changes_between_members_as_percent_of_their_mean_size": 56.6}, "optB88-vdW against rev-vdW-DF2": {"on_each_member's_sign": {"agree": 8, "disagree": 0, "too_close_to_tell": 2}, "on_each_pair's_order": {"agree": 30, "disagree": 4, "too_close_to_tell": 11}, "mean_difference": 0.041, "mean_absolute_difference_as_percent_of_the_mean_size": 30.0, "mean_absolute_difference_in_changes_between_members_as_percent_of_their_mean_size": 33.5}, "RPBE against rev-vdW-DF2": {"on_each_member's_sign": {"agree": 4, "disagree": 4, "too_close_to_tell": 2}, "on_each_pair's_order": {"agree": 27, "disagree": 5, "too_close_to_tell": 13}, "mean_difference": -0.17, "mean_absolute_difference_as_percent_of_the_mean_size": 68.0, "mean_absolute_difference_in_changes_between_members_as_percent_of_their_mean_size": 58.3}}}, {"quantity": "the barrier, as the rise from the reactants to the highest of them, the top and the products, in eV", "methods_and_checks": ["Plane-wave PAW DFT. rev-vdW-DF2 made the structures and vibrations, from starts that learned potentials proposed, and r²SCAN+rVV10, optB88-vdW and RPBE are single points on those structures. optB88-vdW is close kin to rev-vdW-DF2, so their agreement shows little, and RPBE has no dispersion, so it binds large fragments too weakly. A star marks what is adsorbed. Each fragment is alone in its cell on a clean face, where a film that grows is crowded and rough. Energies are electronic, with no zero-point energy unless they say so. Against 15 barriers of small molecules on Ru, Rh, Ir and NiAl, derived from measurements (three are those of functionals that match molecular beams, one of them RPBE), the mean absolute error was 0.41 eV (46% of the mean size) in rev-vdW-DF2, 0.50 (55%) in r²SCAN+rVV10, 0.35 (39%) in optB88-vdW and 0.16 (18%) in RPBE. On average rev-vdW-DF2 put the 7 from the gas 0.56 eV (77%) too low, the 5 splittings on the surface 0.29 eV (31%) too low and the 3 recombinations 0.28 eV (22%) too high. In rev-vdW-DF2, 29 differences between them of over 0.2 eV (0.87 on average) were 58% off, and 86% had the right sign. So rev-vdW-DF2 missed our pass mark (0.2 eV and 25%, with differences under 50% off and 85% right in sign). RPBE met it. Trends between faces are barely tested. No measured case had a halogen, a precursor or a large ligand, or was on Mo or a silicide."], "members": [{"member": "CoSi(100)", "rev-vdW-DF2": 0.94, "r²SCAN+rVV10": 0.99, "optB88-vdW": 0.98, "RPBE": 0.99}, {"member": "CoSi₂(110)", "note": "SiClCH2CHCH2* moves an atom of the slab by 0.83 Å, so it doesn't simply lie on the face as that was cut. The minimum just after the top lies 0.23 eV below the products apart, so the way back from there is that much higher.", "rev-vdW-DF2": 1.1, "r²SCAN+rVV10": 1.07, "optB88-vdW": 1.19, "RPBE": 1.1}, {"member": "CoSi₂(111)", "rev-vdW-DF2": 1.13, "r²SCAN+rVV10": 1.23, "optB88-vdW": 1.08, "RPBE": 0.9}, {"member": "IrSi(011)", "note": "In DFT a rough band between a minimum of the reactants and one of the products showed no saddle above both, so the top is the highest minimum on it.", "rev-vdW-DF2": 0.94, "r²SCAN+rVV10": 1.21, "optB88-vdW": 0.75, "RPBE": 0.48}, {"member": "MnP-type RhSi(011)", "rev-vdW-DF2": 0.72, "r²SCAN+rVV10": 0.86, "optB88-vdW": 0.6, "RPBE": 0.38}, {"member": "NiSi(010)", "rev-vdW-DF2": 0.98, "r²SCAN+rVV10": 1.06, "optB88-vdW": 1.06, "RPBE": 0.94}, {"member": "NiSi(111)", "note": "SiClCH2CHCH2* moves an atom of the slab by 1.18 Å, so it doesn't simply lie on the face as that was cut.", "rev-vdW-DF2": 0.98, "r²SCAN+rVV10": 1.09, "optB88-vdW": 0.97, "RPBE": 0.95}, {"member": "NiSi₂(111)", "rev-vdW-DF2": 0.7, "r²SCAN+rVV10": 0.78, "optB88-vdW": 0.67, "RPBE": 0.53}, {"member": "PtSi(011)", "rev-vdW-DF2": 0.63, "r²SCAN+rVV10": 0.8, "optB88-vdW": 0.59, "RPBE": 0.58}, {"member": "δ-Ni₂Si(100)", "note": "The top moves an atom of the slab by 0.76 Å, so it doesn't simply lie on the face as that was cut.", "rev-vdW-DF2": 0.7, "r²SCAN+rVV10": 0.76, "optB88-vdW": 0.7, "RPBE": 0.63}], "agreement": {"margin": 0.05, "all methods but RPBE": {"on_each_member's_sign": {"agree": 10, "disagree": 0}, "on_each_pair's_order": {"agree": 26, "disagree": 7, "too_close_to_tell": 12}}, "all methods": {"on_each_member's_sign": {"agree": 10, "disagree": 0}, "on_each_pair's_order": {"agree": 22, "disagree": 11, "too_close_to_tell": 12}}, "r²SCAN+rVV10 against rev-vdW-DF2": {"on_each_member's_sign": {"agree": 10, "disagree": 0}, "on_each_pair's_order": {"agree": 29, "disagree": 1, "too_close_to_tell": 15}, "mean_difference": 0.103, "mean_absolute_difference_as_percent_of_the_mean_size": 12.4, "mean_absolute_difference_in_changes_between_members_as_percent_of_their_mean_size": 42.7}, "optB88-vdW against rev-vdW-DF2": {"on_each_member's_sign": {"agree": 10, "disagree": 0}, "on_each_pair's_order": {"agree": 32, "disagree": 0, "too_close_to_tell": 13}, "mean_difference": -0.023, "mean_absolute_difference_as_percent_of_the_mean_size": 7.4, "mean_absolute_difference_in_changes_between_members_as_percent_of_their_mean_size": 47.6}, "RPBE against rev-vdW-DF2": {"on_each_member's_sign": {"agree": 10, "disagree": 0}, "on_each_pair's_order": {"agree": 26, "disagree": 4, "too_close_to_tell": 15}, "mean_difference": -0.134, "mean_absolute_difference_as_percent_of_the_mean_size": 16.3, "mean_absolute_difference_in_changes_between_members_as_percent_of_their_mean_size": 88.4}}}]}